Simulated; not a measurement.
{"formula": "C10H10O2S2", "space_group": "P2_1", "property": "spin–orbit splittings at the band edges", "method": {"name": "r²SCAN with spin–orbit coupling", "program": "dft", "known_error": "In our tests on 11 semiconductors with no atom heavier than tellurium, r²SCAN's split-off energies were typically 5% under the measured ones (in Carrier and Wei, arXiv:cond-mat/0403409), while its gaps are usually too narrow, and its spin splittings have had only one test against measurement (Sakano et al., arXiv:1205.3005)."}, "notes": ["The bands, and so the gap, were made self-consistent with spin–orbit coupling, with no atom moved.", "Coordinates of k are in the reciprocal axes of the conventional cell.", "The remaining notes are on the crystal's structure and ground state.", "In a crystal of molecules, the gap in r²SCAN+rVV10 was typically 35 to 45% narrower than by G₀W₀ in our tests."], "structure": {"cell": {"a": 5.843, "b": 9.802, "c": 8.36, "beta": 97.78}, "sites": [["C", "2a", 0.0147, 0, 0.1832], ["C", "2a", 0.0228, 0.4398, 0.9697], ["C", "2a", 0.1296, 0.8432, 0.9852], ["C", "2a", 0.1082, 0.1364, 0.6898], ["C", "2a", 0.2064, 0.9668, 0.2923], ["C", "2a", 0.321, 0.8086, 0.0957], ["C", "2a", 0.3219, 0.2164, 0.7377], ["C", "2a", 0.3641, 0.87, 0.2498], ["C", "2a", 0.4292, 0.3151, 0.6587], ["C", "2a", 0.4583, 0.799, 0.6529], ["H", "2a", -0.0232, 0.1642, 0.7653], ["H", "2a", 0.037, 0.1547, 0.5652], ["H", "2a", 0.0964, 0.7958, 0.8673], ["H", "2a", 0.1083, 0.5732, 0.7815], ["H", "2a", 0.1399, 0.0274, 0.7079], ["H", "2a", 0.1731, 0.468, 0.054], ["H", "2a", 0.2338, 0.0154, 0.4095], ["H", "2a", 0.2839, 0.8252, 0.5979], ["H", "2a", 0.4818, 0.6888, 0.6567], ["H", "2a", 0.5038, 0.3442, 0.227], ["O", "2a", 0.1139, 0.3167, 0.4008], ["O", "2a", 0.3684, 0.518, 0.4584], ["S", "2a", 0.3395, 0.3714, 0.4611], ["S", "2a", 0.4696, 0.1875, 0.9289]], "relaxed_in": "r²SCAN+rVV10", "starting_structure": "a measured one from the Crystallography Open Database"}, "values": {"r²SCAN_gap_without_the_coupling_eV": 3.54, "r²SCAN_gap_with_the_coupling_eV": 3.54, "valence_top_at": "zone-boundary point k = (0.5, 0, −0.5)", "conduction_bottom_at": "near k = (0.12, 0, −0.27)", "valence_spin_splitting_meV": 0, "valence_spin_splitting_coefficient_α_eV_Å": "under 0.05", "conduction_spin_splitting_meV": 1}, "ground_state": {"method": "r²SCAN+rVV10", "program": "dft", "energy_above_hull_meV_per_atom": 179, "magnetic_order": "none"}, "notes_on_the_results": {"notes": ["Without the coupling, neither edge is a threefold level that lies clear of the other bands, so no split-off energy is given.", "Spins at the valence edge: the band's two branches lie within 1 meV of each other. Near the zone-boundary point k = (0.5, 0, −0.5) they have no splitting that is linear in k, or one with a coefficient under 0.05 eV Å.", "Spins at the conduction edge: the band's two branches lie within 1 meV of each other. The edge is a valley away from the k-points at which time reversal makes them meet, so it has no linear coefficient.", "The remaining notes are on the crystal's structure and ground state.", "Its volume ends 8% smaller and its cell's b ends 6% shorter than in the measured structure from which it began. The calculation leaves out thermal and zero-point expansion."]}, "run_times": {"this_property": ["r²SCAN single point, 2 runs (48 atoms): 14 s (24 k-points) and 27 s (90 k-points) on 16 vCPUs (Intel Xeon).", "r²SCAN single point with band energies, 3 runs (48 atoms, 24 k-points): from 17 s (bands at 10 k-points) to 80 s (bands at 77 k-points) on 16 vCPUs (Intel Xeon), summing to 2.0 min.", "r²SCAN+SOC single point with band energies (48 atoms, 24 k-points, with a search for the band edges over many further k-points): 2.7 min on 16 vCPUs (Intel Xeon).", "Together these used 86 vCPU-minutes."]}}